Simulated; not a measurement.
{"formula": "C8H5KO4", "space_group": "Pca2_1", "property": "orbital make-up of the electronic states", "method": {"name": "r²SCAN+rVV10, with Löwdin's projections of the states", "program": "our DFT code", "known_error": "In our tests on 61 crystals, our DFT code and VASP agreed within 0.05 eV on a centre and 1 point on a share nine times in ten, but another choice of orbitals often changes a share by 10 to 60% of itself, and typically moves a centre by 0.1 eV, or by 0.3 for an early metal's d and 0.7 for a metal's p."}, "notes": ["Our DFT code projects the states on free atoms' orbitals, made orthogonal by Löwdin's method, and our own script averages over energy, so counts and shares are approximate.", "A shell's centre is the mean energy of the middle 80% of its filled states, over all its element's atoms, and its marks are the means around their 10% and 90% points. Its count includes its share of the bonds, so a formally empty shell has one too.", "Energies are from the valence-band top, and states are counted down to −12 eV, or −17 for K 3p. A shell may have gaps between its marks, so its centre is a mean and needn't be a level. Weight in a distant band can pull a mark far out, and the centre too.", "The shares of the highest filled and the lowest empty state are means over any states that are degenerate with them. Those within 0.3 eV can differ, since a flatter band nearby can outweigh that state.", "The rest of the states lies in shells that aren't named, such as most elements' outer s, or in no orbital, as between the atoms. Most metals' empty p shells aren't projected on, so their neighbours' counts and shares take in part of that weight.", "The remaining notes are on the crystal's structure and ground state.", "The gap in r²SCAN+rVV10 is typically 20 to 30% too narrow, by our tests."], "caution": "Some of these results are doubtful; see the notes after them.", "structure": {"cell": {"a": 9.493, "b": 13.056, "c": 6.332}, "sites": [["K", "4a", 0.095, 0.0368, 0.0106], ["H", "4a", 0.0496, 0.5325, 0.1375], ["H", "4a", 0.1194, 0.7829, 0.2048], ["H", "4a", 0.1501, 0.5888, 0.5888], ["H", "4a", 0.2602, 0.4763, 0.3397], ["H", "4a", 0.2697, 0.3029, 0.492], ["C", "4a", 0.0534, 0.4565, 0.2065], ["C", "4a", 0.063, 0.2611, 0.387], ["C", "4a", 0.056, 0.7076, 0.7733], ["C", "4a", 0.059, 0.6104, 0.6815], ["C", "4a", 0.0712, 0.1589, 0.4957], ["C", "4a", 0.1711, 0.4252, 0.3204], ["C", "4a", 0.1767, 0.3276, 0.4071], ["C", "4a", 0.177, 0.7788, 0.7469], ["O", "4a", -0.0016, 0.8527, 0.1657], ["O", "4a", 0.1481, 0.0917, 0.4165], ["O", "4a", 0.1621, 0.8723, 0.7435], ["O", "4a", 0.2013, 0.7317, 0.2284]], "relaxed_in": "r²SCAN+rVV10", "starting_structure": "a measured one from the Crystallography Open Database"}, "values": {"filled_shells": {"K 3p": {"electrons_per_atom": 6.0, "centre_eV": -11.17, "lower_mark_eV": -11.3, "upper_mark_eV": -11.0}, "H 1s": {"electrons_per_atom": 0.6, "centre_eV": -5.73, "lower_mark_eV": -10.1, "upper_mark_eV": -2.9}, "C 2p": {"electrons_per_atom": 2.6, "centre_eV": -4.64, "lower_mark_eV": -9.5, "upper_mark_eV": -0.7}, "O 2p": {"electrons_per_atom": 4.7, "centre_eV": -3.17, "lower_mark_eV": -7.4, "upper_mark_eV": -0.5}}, "shares_within_0.3_eV_of_the_valence_band_top_percent": {"O 2p": 58, "C 2p": 41, "the rest": 1}, "shares_within_0.3_eV_of_the_conduction_band_bottom_percent": {"C 2p": 79, "O 2p": 16, "the rest": 5}, "shares_of_the_highest_filled_state_percent": {"O 2p": 53, "C 2p": 46, "the rest": 1}, "shares_of_the_lowest_empty_state_percent": {"C 2p": 79, "O 2p": 16, "H 1s": 1, "the rest": 5}}, "ground_state": {"method": "r²SCAN+rVV10", "program": "our DFT code", "energy_above_hull_meV_per_atom": 163, "magnetic_order": "none"}, "notes_on_the_results": {"notes": ["What a shell has below the lowest energy that is counted, as in the 2s bands of N, O and F, is left out, so its count can be short. That limit may run through a band here, so the marks and centres of H 1s may depend on it.", "The highest energy at which K 3p holds most of the states is −11.01 eV, with no empty range between that and the next filled states."]}, "run_times": {"this_property": ["Our DFT code, r²SCAN+rVV10 single point with density of states (72 atoms, 36 k-points, 270-point k-mesh for the density of states): 3.8 min on 16 vCPUs (AMD EPYC)."]}}